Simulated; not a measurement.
{"formula": "Ho4N2S3", "space_group": "C2/m", "property": "refractive index and optical absorption", "method": {"name": "r²SCAN by independent particles, moved to HSE06's gap, without excitons, local fields, phonons or spin–orbit coupling", "program": "our DFT code", "known_error": "We have no test with 4f electrons held in the core, and in our tests on 54 other crystals with direct gaps over 1.2 eV, it missed the refractive index measured below the gap by 3% on average."}, "notes": ["The 4f electrons of Ho are held in the core, so every transition from or to them is missing, and the real crystal can absorb light below these onsets.", "The onsets share the error of HSE06's gap. In our tests on six semiconductors with 4f electrons in the core, HSE06's gap was narrower than the measured one, mostly an edge of absorption, by 0.35 eV on average and by up to 0.6.", "Coordinates of k are in the reciprocal axes of the conventional cell.", "The remaining notes are on the crystal's structure and ground state.", "Ho is calculated as trivalent, with its 4f electrons held in the core, so their moment and levels are left out. Its PAW file is pslibrary's, regenerated with an added f projector that was set by agreement with VASP.", "The gap in r²SCAN is typically 20 to 30% too narrow, by our tests."], "caution": "The crystal's structure or ground state is in some doubt; see the notes after the results.", "values": {"refractive_index_at_long_wavelengths": 2.4, "electronic_permittivity": 5.78, "refractive_index_at_589_nm": 2.54, "refractive_index_at_589_nm_by_polarisation": {"at 49° from c": 2.5, "at 11° from a": 2.55, "along b": 2.56}, "birefringence_at_long_wavelengths": 0.05, "birefringence_at_589_nm": 0.065, "abbe_number": null, "onset_of_direct_absorption_at_1_per_μm_eV": 3.25, "onset_above_band_gap_eV": 0.95, "onset_of_direct_absorption_at_10_per_μm_eV": 3.57, "direct_absorption_at_589_nm_per_μm": 0, "efficiency_of_an_ideal_solar_cell_0.5_μm_thick_by_direct_absorption_percent": 4.6}, "structure": {"cell": {"a": 12.815, "b": 3.794, "c": 9.781, "beta": 128.26}, "sites": [["Ho", "4i", 0.2399, 0, 0.3519], ["Ho", "4i", 0.4369, 0, 0.146], ["N", "4i", 0.3565, 0, 0.6384], ["S", "2a", 0, 0, 0], ["S", "4i", 0.173, 0, 0.7827]], "relaxed_in": "r²SCAN", "starting_structure": "a calculated one, made by putting other elements into a structure from the Materials Project or the Crystallography Open Database and relaxing it with the learned potential PET-OMat"}, "ground_state": {"method": "r²SCAN", "program": "our DFT code", "energy_above_hull_meV_per_atom": 0, "magnetic_order_without_4f_moments": "none"}, "notes_on_the_results": {"notes": ["Every transition is moved up by 0.59 eV, which makes the least direct gap 2.35 eV, as in HSE06. The band gap in HSE06 is 2.30 eV, and without phonons nothing is absorbed between the two.", "The transition across r²SCAN's least direct gap, at the zone-boundary point k = (1, 0, −0.5), is weak: its Kane energy 2|p|²/m is 0.13 eV, as a mean over polarisations. The first transition at that point whose mean Kane energy is 1 eV or more lies 1.67 eV higher.", "Direct absorption that is under 1 per μm, but can still matter in a thick piece, begins at the least direct gap of 2.35 eV.", "Some polarisation reaches 1 per μm at 3.23 eV, and at 3.57 eV all of them do, a spread of 0.34 eV. The first polarisation lies at 23° from c and the last at 58° from c, 82° apart.", "Up to 9 eV, the mean ε₂, smoothed by 0.1 eV, has peaks of 8.4 at 5.9 eV and 7.7 at 6.8 eV.", "The mean index rises by 0.1132 from 656 to 486 nm, for an Abbe number of 13.6, which doesn't count, since the crystal absorbs at or near those wavelengths.", "Sunlight (AM1.5G) offers 9.0 mA/cm² above the band gap of 2.30 eV, of which a film 500 nm thick on a mirror, with no reflection at its front, absorbs 2.6 by direct transitions. With only the radiative loss of a perfect absorber with that gap, a film's efficiency would be 4.6%.", "The remaining notes are on the crystal's structure and ground state.", "Learned potentials relaxed some other structures of this formula and put them higher, and DFT didn't calculate them, so one may still be lower."]}, "run_times": {"this_property": ["Our DFT code, HSE06 single point with band energies (9 atoms, 60 k-points, bands at 3 k-points): 67 s on 16 vCPUs (Intel Xeon).", "Our DFT code, r²SCAN single point with independent-particle optics (9 atoms, 108 k-points, 93 bands, k·p interpolation between the k-points): 26 s on 4 vCPUs (AMD EPYC).", "Our DFT code, r²SCAN single point with independent-particle optics (9 atoms, 108 k-points, 1 k-point for the optics, 36 empty bands): 12 s on 4 vCPUs (AMD EPYC).", "Together these used 20 vCPU-minutes."]}}